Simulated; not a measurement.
{"formula": "HfMn3B2", "space_group": "P6/mmm", "property": "magnetocrystalline anisotropy and orbital moments", "method": {"name": "r²SCAN with spin–orbit coupling, in the projected form, by second variation, summed by tetrahedra, without the spins' canting", "program": "dft", "known_error": "On 20 ferromagnetic metals in our tests, given their measured structures and orders, it had the measured easy direction for 16 and the anisotropy constant within a factor of two for 10, but another order can reverse its sign. r²SCAN has no unique form for spins that can tilt. On 60 random magnets with small cells, in the DFT code but with smearing, older PAW data and coarser k-meshes, the spin–orbit part in its multicollinear form, which we trust less, differed from the projected form's by a median of 21%, and had the other sign for 6."}, "notes": ["With so heavy an element, second variation can be a third off a self-consistent result.", "The anisotropy is for 0 K, and includes the dipolar energy. We haven't tested the orbital moments against measurements.", "The remaining notes are on the crystal's structure and ground state.", "r²SCAN can give a metal moments that are too large, or that the real one lacks, and can choose the wrong order."], "values": {"anisotropy_constant_MJ_per_m3": -0.7, "anisotropy_energy_meV_per_magnetic_atom": -0.098, "easy_plane_at_right_angles_to": "c", "direction_is_clear_of_the_k_point_error": true, "field_that_turns_it_out_of_the_plane_T": 1.8, "spin_magnetisation_T": 1.0, "orbital_moments_μB": {"spins along c": {"Hf": -0.007, "Mn": 0.013}, "spins along a": {"Hf": -0.04, "Mn": 0.008}}}, "structure": {"cell": {"a": 5.006, "c": 3.094}, "sites": [["Hf", "1a", 0, 0, 0], ["Mn", "3g", 0.5, 0, 0.5], ["B", "2c", "1/3", "2/3", 0]], "relaxed_in": "r²SCAN", "starting_structure": "a calculated one from the Alexandria database"}, "ground_state": {"method": "r²SCAN", "program": "dft", "energy_above_hull_meV_per_atom": 158, "magnetic_order": "ferromagnetic"}, "notes_on_the_results": {"notes": ["Spin–orbit coupling is added to the collinear state by second variation. In r²SCAN the spin moments within atomic spheres are Hf −0.30, Mn 2.06, B −0.16 μB.", "The spins lie in the plane at right angles to c. Along c they cost 0.098 meV per magnetic atom more, so K = −0.70 MJ/m³, to within about 0.08 from the k-points and how they are summed.", "In meV per magnetic atom, the energy along a less that along c is made of −0.059 from spin–orbit coupling in second variation with smearing, −0.023 from removing the smearing and −0.016 from the dipolar fields between the atoms (without a sample's shape). Half the change in each element's spin–orbit energy is Hf −0.079, Mn +0.025, B +0.000. That splits what two elements cause together equally between them, and would add up to the first part if second order were exact.", "Orbital moments are means over a site's atoms, projected on orthogonalised (Löwdin) atomic orbitals, in second variation, and positive where parallel to the atom's spin.", "As a magnet it has no easy axis, and so no magnetic hardness.", "The dipolar part is summed over the spin density of the run without spin–orbit coupling. It leaves out each atom's field on itself, taking an atom to be all the points that lie nearest to it. With touching spheres as the atoms, it would be −0.014 meV per magnetic atom, in place of −0.016.", "In its projected form, r²SCAN sees the spin density only along the direction that is being tested, so a tilt of the spins away from that direction has no exchange field. Symmetry lets the spins cant when they lie along some of these directions. The projected form leaves out the energy of that canting, which can exceed the whole anisotropy, and reverse its sign.", "The finest k-mesh has 20,736 points. The directions' energies are summed on it by tetrahedra, which have no smearing but converge more slowly with the k-mesh. The density, the spin and orbital moments and the elements' shares have a Gaussian smearing of 0.1 eV. The PAW data and the cutoff, of 528 eV, are the defaults of the DFT code."]}, "run_times": {"this_property": ["r²SCAN single point (6 atoms, 768 k-points, spin-polarised): 8 s on 4 vCPUs (Intel Xeon).", "NumPy and SciPy, dipolar sum over the spin density: 2 s on 4 vCPUs (Intel Xeon).", "r²SCAN single point with force-theorem magnetic anisotropy, continued from the converged state, 2 runs (6 atoms, 768 k-points, spin-polarised): 65 s (6,144-point k-mesh for the non-self-consistent bands) and 2.1 min (20,736-point k-mesh for the non-self-consistent bands) on 4 vCPUs (Intel Xeon).", "Together these used 13 vCPU-minutes."]}}